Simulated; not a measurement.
{"formula": "Cs2PdC2", "space_group": "P-3m1", "property": "electric field gradients and quadrupole couplings", "method": {"name": "r²SCAN", "program": "dft", "known_error": "In our tests on 74 crystals, 83 quadrupole couplings of various elements lay typically 10% from the measured ones, and within 25% four times in five, though small ones can be far off."}, "notes": ["The gradients are for atoms at rest. Vzz is the tensor's principal value of largest size. A coupling is the size of eQVzz/h, for the isotope's tabulated quadrupole moment Q (Stone, IAEA, INDC(NDS)-0833, 2021).", "The remaining notes are on the crystal's structure and ground state.", "In an intermetallic compound, boride, carbide or silicide of a transition metal, the gap in r²SCAN can be too wide as well as too narrow."], "structure": {"cell": {"a": 5.678, "c": 5.279}, "sites": [["Cs", "2d", "1/3", "2/3", 0.2758], ["Pd", "1a", 0, 0, 0], ["C", "2c", 0, 0, 0.3804]], "relaxed_in": "r²SCAN", "starting_structure": "a measured one from the Crystallography Open Database"}, "values": {"sites": {"Cs": {"Vzz_1e21_V_per_m2": 11.6, "asymmetry": 0.0, "Vzz_axis": "along c", "isotope": "133Cs", "quadrupole_coupling_size_MHz": 0.965, "highest_NQR_line_MHz": 0.207}, "Pd": {"Vzz_1e21_V_per_m2": null}, "C": {"Vzz_1e21_V_per_m2": -5.02, "asymmetry": 0.0}}}, "ground_state": {"method": "r²SCAN", "program": "dft", "energy_above_hull_meV_per_atom": 0, "magnetic_order": "none"}, "notes_on_the_results": {"notes": ["In 10²¹ V/m², Vzz comes out as −33.4 (asymmetry 0.00) at Pd. That isn't given as a value, since it's what is left of large parts that cancel, on which our codes have disagreed."]}, "run_times": {"this_property": ["r²SCAN single point with electric field gradients (5 atoms, 336 k-points): 6 s on 4 vCPUs (AMD EPYC)."]}}